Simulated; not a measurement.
{"formula": "Dy3Ni6Al2", "space_group": "Im-3m", "property": "vacancy", "of": {"defect": "Dy vacancy", "charge": 0}, "method": {"name": "r²SCAN supercell, relaxed in a fixed cell", "program": "our DFT code", "known_error": "In 25 pure metals the vacancy's energy was 0.3 eV from the measured one on average and up to 1.1 eV off; no alloy or metallic compound was checked, and of magnetic compounds only two oxides, whose O vacancies were 0.3 and 0.9 eV too high."}, "notes": ["It is in a supercell of 88 atoms that repeats every 12.5 Å.", "The 4f electrons of Dy are held in the core, so their moments are left out, and their number can't change beside a vacancy.", "In the compound the chemical potential of Dy is at most its element's, and wherever it is lower, the vacancy costs less by as much.", "The remaining notes are on the crystal's structure and ground state.", "Dy is calculated as trivalent, with its 4f electrons held in the core, so their moment and levels are left out. Its PAW file is pslibrary's, regenerated with an added f projector that was set by agreement with VASP."], "caution": "Some of these results are doubtful; see the notes after them.", "values": {"formation_energy_with_its_atom_put_in_its_element_eV": 3.39, "the_same_with_no_atom_moved_eV": 3.52, "element_as": "hcp Dy (space group P6_3/mmc; taken without spin, though weak 5d moments would lower that metal by about 20 meV per atom in r²SCAN with 4f frozen)", "change_of_net_moment_without_4f_moments_muB": null}, "structure": {"cell": {"a": 8.849}, "sites": [["Dy", "12e", 0.2942, 0, 0], ["Ni", "24h", 0, 0.334, 0.334], ["Al", "8c", 0.25, 0.25, 0.25]], "relaxed_in": "r²SCAN", "starting_structure": "a measured one from the Crystallography Open Database"}, "ground_state": {"method": "r²SCAN", "program": "our DFT code", "energy_above_hull_meV_per_atom": 0, "magnetic_order_without_4f_moments": "none"}, "notes_on_the_results": {"notes": ["The energy with no atom moved is rough, since it adds the gain by relaxing as found on the relaxation's coarser k-points.", "Relaxing moves the nearest atoms: 8 Ni by 0.01 Å inwards on average; 4 Al by 0.04 Å inwards.", "The final run's finer k-points raised the vacancy's energy by 0.11 eV, which is included. A learned potential (PET-OMat) gave DFT its first guess, and found no other low minimum by pushing the atoms around this vacancy.", "It came out with a moment of 0.6 μB, which isn't settled, since r²SCAN gives false moments to some non-magnetic metals."]}, "run_times": {"this_property": ["The learned potential PET-OMat, relaxations of a supercell with a vacancy (87 atoms, 1 defect position): 36 s on 16 vCPUs (AMD EPYC).", "Our DFT code, r²SCAN relaxation in a fixed cell, 3 runs (16 k-points): from 26 s (88 atoms, 4 steps) to 68 s (87 atoms, spin-polarised, 3 steps) on 16 vCPUs, summing to 2.4 min.", "Our DFT code, r²SCAN single point, 5 runs: from 9 s (22 atoms, 500 k-points) to 18 min (87 atoms, 5×5×5 k-mesh, spin-polarised) on 16 vCPUs, summing to 25 min.", "Our DFT code, r²SCAN single point (22 atoms, 4×4×4 k-mesh): 7 s on 4 vCPUs (AMD EPYC).", "Together these used 7.5 vCPU-hours.", "Its runs, timed or not, include those on the perfect crystal, but not any shared ones behind its element's energy."]}}